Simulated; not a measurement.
{"formula": "La9In3O2", "space_group": "P-3m1", "property": "electric field gradients and quadrupole couplings", "method": {"name": "r²SCAN", "program": "dft", "known_error": "These runs use the DFT code's usual PAW data, as the ground state did."}, "notes": ["The gradients are for atoms at rest. Vzz is the tensor's principal value of largest size. A coupling is the size of eQVzz/h, for the isotope's tabulated quadrupole moment Q (Stone, IAEA, INDC(NDS)-0833, 2021). A site's number counts its element's sites in the structure's order.", "Spin–orbit coupling is left out, which can move the gradients at and beside In. In our tests it moved some heavy elements' by next to nothing, and Bi's in Bi₂Se₃ by over half."], "caution": "Some of these results are doubtful; see the notes after them.", "structure": {"cell": {"a": 7.235, "c": 8.888}, "sites": [["La", "3e", 0.5, 0, 0], ["La", "6i", 0.1703, 0.8297, 0.332], ["In", "1a", 0, 0, 0], ["In", "2d", "1/3", "2/3", 0.6667], ["O", "2d", "1/3", "2/3", 0.1577]], "relaxed_in": "r²SCAN", "starting_structure": "a calculated one from the Alexandria database"}, "values": {"sites": {"La1": {"Vzz_1e21_V_per_m2": -13.4, "asymmetry": 0.04, "isotope": "139La", "quadrupole_coupling_size_MHz": 66.8, "highest_NQR_line_MHz": 14.3}, "La2": {"Vzz_1e21_V_per_m2": -3.92, "asymmetry": 0.23, "isotope": "139La", "quadrupole_coupling_size_MHz": 19.5, "highest_NQR_line_MHz": 4.16}, "In1": {"Vzz_1e21_V_per_m2": 1.65, "asymmetry": 0.23, "Vzz_axis": "at 90° to its shortest bond (to La)", "isotope": "115In", "quadrupole_coupling_size_MHz": 30.9, "highest_NQR_line_MHz": 5.12}, "In2": {"Vzz_1e21_V_per_m2": -0.87, "asymmetry": 0.75, "Vzz_axis": "at 18° to its shortest bond (to La)", "isotope": "115In", "quadrupole_coupling_size_MHz": 16.1, "highest_NQR_line_MHz": 2.56}, "O": {"Vzz_1e21_V_per_m2": -0.09, "asymmetry": 0.35, "isotope": "17O", "quadrupole_coupling_size_MHz": 0.056, "highest_NQR_line_MHz": 0.016}}}, "ground_state": {"method": "r²SCAN", "program": "dft", "energy_above_hull_meV_per_atom": 59, "magnetic_order": "antiferromagnetic"}, "notes_on_the_results": {"notes": ["At In2, a coarser mesh of k-points changes the gradient by 13%.", "At La1, La2 and O, a coarser mesh of k-points may change the gradient by up to a quarter, or by 0.04 × 10²¹ V/m² where it is small.", "The gradients are those of the magnetic state, whose order, uneven filling of the orbitals or slight distortion can give a site a gradient or an asymmetry that the structure's symmetry forbids. Where it makes a site's atoms differ, the largest is given. Vzz runs from −13.4 to −12.5 at La1 and from −3.92 to −3.31 at La2. An NQR line leaves out the hyperfine field of that order, which would split it.", "The remaining notes are on the crystal's structure and ground state.", "Only some starts reach its moments, and DFT often gives such a metal moments that the real one lacks, so this one's may not be real.", "In its magnetic order, a distortion strains the crystal by up to 0.7% and shifts atoms by up to 0.04 Å, which is averaged out in the structure that is given."]}, "run_times": {"this_property": ["r²SCAN single point with electric field gradients (28 atoms, 135 k-points, spin-polarised): 3.3 min on 16 vCPUs (Intel Xeon).", "r²SCAN single point with electric field gradients on a coarser k-mesh as a check (28 atoms, 72 k-points, spin-polarised): 3.3 min on 16 vCPUs (Intel Xeon).", "Together these used 1.8 vCPU-hours."]}}